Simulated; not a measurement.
{"formula": "ZrO2", "space_group": "Pbca", "property": "point defect", "of": {"defect": "Cr on Zr's site"}, "method": {"name": "r²SCAN supercell at one k-point, searched from several starting structures in PBEsol, relaxed in VASP, given its energies by single points in our DFT code, corrected for its size, and set against HSE06's band edges", "program": "VASP 6.6.1 for the supercells' structures, with our DFT code for their energies, our DFT code for the band edges and the permittivity, and pydefect 0.10.1 for the correction", "known_error": "Twenty-nine levels of Ti to Cu, nearly all in tetrahedral semiconductors, were 0.2 eV from measured ones on average, but both in gaps of over 3.5 eV were 0.8 too high; formation energies were 0.5 eV off for Schottky and Frenkel pairs, nearly all in halides, and a like calculation of neutral oxygen vacancies was 0.8 eV off. All those tests but the oxygen vacancies' had VASP's energies for the supercells, and not our DFT code's. The cells weren't relaxed again in our DFT code, which would usually change the energies only slightly. A capture's relaxation and emission peak are more sensitive to that."}, "notes": ["Charges from +2 to −2 were calculated, in a supercell of 96 atoms whose images lie 10.5 Å apart. There, at one mean-value k-point, away from Γ, VASP relaxed 31 defect structures with PBEsol, and then, with r²SCAN, the best at each charge that the defect held. A relaxation stops, often at its first step in the second functional, once it is predicted to gain under 4 meV more in the first or 8 meV in the second, and that gain is counted. One that runs out of steps may have up to 50 meV left. The size correction (after Kumagai and Oba) uses a static permittivity of 22 to 28 by axis.", "The remaining notes are on the crystal's structure and ground state.", "The gap in r²SCAN is typically 20 to 30% too narrow, by our tests."], "caution": "Some of these results are doubtful; see the notes after them.", "values": {"host_band_gap_eV": 5.38, "stable_charges": [2, 1, 0, -1, -2], "transition_levels": [{"charges": "+2/+1", "above_valence_band_eV": 0.98, "below_conduction_band_eV": 4.4}, {"charges": "+1/0", "above_valence_band_eV": 1.4, "below_conduction_band_eV": 3.98}, {"charges": "0/-1", "above_valence_band_eV": 2.13, "below_conduction_band_eV": 3.25}, {"charges": "-1/-2", "above_valence_band_eV": 4.49, "below_conduction_band_eV": 0.89}], "formation_energy_with_fermi_level_at_valence_band_top_eV": {"+2": -0.77, "+1": 0.21, "0": 1.61, "-1": 3.74, "-2": 8.23}, "formation_energy_with_fermi_level_in_mid_gap_eV": 1.05, "growth_for_these_energies": {"favours_the_defect": "most", "chemical_potentials_from_elements_at_0_K_eV": {"Cr": -4.44, "Zr": -8.98}, "in_equilibrium_with": ["O₂ gas at 1000 K and 1 bar", "solid Cr₂O₃ from the Materials Project"]}, "unpaired_electrons": {"+2": 0, "+1": 1, "0": 2, "-1": 3, "-2": 4}, "capture_of_a_carrier": {"charge_before": 0, "captures": "electron", "zero_phonon_line_eV": 3.25, "relaxation_energy_eV": 1.17, "mean_phonon_energy_meV": 61, "huang_rhys_factor": 19.3, "classical_barrier_to_nonradiative_capture_eV": 0.93, "emission_peak_if_radiative_eV": 2.08, "emission_width_at_300_K_eV": 0.69}}, "structure": {"cell": {"a": 5.099, "b": 10.092, "c": 5.27}, "sites": [["Zr", "8c", 0.247, 0.1156, 0.0342], ["O", "8c", 0.0021, 0.0222, 0.7388], ["O", "8c", 0.1277, 0.7104, 0.3742]], "relaxed_in": "r²SCAN", "starting_structure": "a calculated one from the Materials Project"}, "ground_state": {"method": "r²SCAN", "program": "our DFT code", "energy_above_hull_meV_per_atom": 13, "magnetic_order": "none"}, "notes_on_the_results": {"notes": ["Aligned by the mean electrostatic potential, HSE06's valence-band top lies 0.73 eV below r²SCAN's, and its conduction-band bottom 0.37 eV above r²SCAN's, whose gap is 4.27 eV with the supercell's settings. Unless it is said below, a deep level stays put while those edges move, so its depth changes by that edge's shift.", "The formation energies and levels are from single points in our DFT code with r²SCAN, at the same k-point, on the structures that VASP relaxed: the perfect cell's and the defect's at charges of +2, +1, 0, −1 and −2. The elements' energies are our DFT code's too, as the chemical potentials are. The structures, the spins, the orbitals that decide which states count and the relaxation that follows a capture are VASP's. So are r²SCAN's own gap and band edges above.", "At a charge of +2, it has 6 O at 1.67 to 2.31 Å, where Zr had 7 O at 2.05 to 2.23 Å (of which 1 O is now 2.45 Å away), and lies 0.3 Å off the site. At a charge of +1, with one unpaired electron and 78% of the atoms' spin on one Cr, it has 5 O at 1.67 to 2.05 Å, where Zr had 7 O at 2.05 to 2.23 Å (of which 2 O are now 2.41 to 2.56 Å away), and lies 0.3 Å off the site. At a charge of 0, with two unpaired electrons and 91% of the atoms' spin on one Cr, it has 7 O at 1.94 to 2.15 Å, where Zr had 7 O at 2.05 to 2.23 Å. At a charge of −1, with three unpaired electrons and 96% of the atoms' spin on one Cr, it has 6 O at 1.95 to 2.38 Å, where Zr had 7 O at 2.05 to 2.23 Å (of which 1 O is now 2.55 Å away), and lies 0.3 Å off the site. At a charge of −2, with four unpaired electrons and 94% of the atoms' spin on one Cr, it has 6 O at 2.00 to 2.38 Å, where Zr had 7 O at 2.05 to 2.23 Å (of which 1 O is now 2.50 Å away).", "At a charge of 0 the defect can capture an electron from the conduction-band bottom, which frees 3.25 eV. The atoms then move, by 2.7 amu^½ Å in mass-weighted distance, and give 1.17 eV to phonons, so the emission peaks at 2.08 eV. Of that relaxation, 0.29 eV is the correction for the cell's size, mostly for the ions' polarisation beyond it. The motion and its forces are only those within the cell. By the forces that set off that motion, the phonons' mean energy is 61 meV, and so the Huang–Rhys factor is 19. That makes the band 0.63 eV wide at half its height in the cold, and 0.69 eV at 300 K. The two states' parabolas cross 0.93 eV up, which is the classical barrier to capture without light. Any error in HSE06's gap passes into these energies. Stiff modes rule the phonons' mean energy, so the Huang–Rhys factor is a lower bound. This isn't the light of a transition within Cr's own d or f shells, which wasn't calculated. In our tests in GaN, this method's emission peaks were 0.15 to 0.9 eV too low.", "At a charge of 0 at least one starting structure didn't settle, or rearranged the whole cell, and is left out. Where Cr has a partly filled d or f shell, its levels are less sure, since r²SCAN misplaces such a shell.", "O₂ is taken as no richer than at 1000 K and 1 bar, and all else is at 0 K. With the Fermi level less than 0.38 eV above the valence-band top, or less than 1.64 eV below the conduction-band bottom, its energy is below zero, so it would form until it had pushed the Fermi level back.", "Only the nearest neighbours are listed, so longer bonds may be left out. HSE06 often makes so wide a gap too narrow, by a few tenths of an eV or, in the widest, by over 2 eV, so levels may lie further from one edge or both than is given, and one just inside the true gap may be missed. The edges' error also passes into the formation energies of charged states, and of those with a shallow or localised carrier.", "The remaining notes are on the crystal's structure and ground state.", "The crystal lies 13 meV per atom above another structure of this formula, a measured one (COD 2300296) in space group P2_1/c."]}, "run_times": {"this_property": ["Our DFT code, r²SCAN single point (24 atoms, 48 k-points): 15 s on 4 vCPUs (AMD EPYC).", "Our DFT code, HSE06 single point with band energies (24 atoms, 18 k-points, bands at 3 k-points): 66 s on 16 vCPUs (AMD EPYC).", "Our DFT code, r²SCAN single point with band energies (24 atoms, 64 k-points, bands at 4 k-points): 18 s on 4 vCPUs (AMD EPYC).", "Our DFT code, r²SCAN DFPT Γ-point phonons, permittivity and Born charges with their ground state (24 atoms, 48 k-points, further k-points of its own for the field's response): 71 s on 16 vCPUs (AMD EPYC).", "pydefect, finite-size charge corrections, 27 runs: 2 to 3 s each on 4 vCPUs (AMD EPYC), summing to 60 s.", "Our DFT code, r²SCAN single point, 6 runs (96 atoms, 1 k-point): from 53 s to 3.0 min (spin-polarised, charged cell) on 4 vCPUs (Intel Xeon), summing to 13 min.", "Its runs, timed or not, include those on the perfect crystal, and any on an element, but not those behind its hull of competing phases."]}}